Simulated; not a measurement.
{"formula": "Y6Al3S14", "space_group": "P3", "property": "orbital make-up of the electronic states", "method": {"name": "r²SCAN, with Löwdin's projections of the states", "program": "our DFT code", "known_error": "In our tests on 61 crystals, our DFT code and VASP agreed within 0.05 eV on a centre and 1 point on a share nine times in ten, but another choice of orbitals often changes a share by 10 to 60% of itself, and typically moves a centre by 0.1 eV, or by 0.3 for an early metal's d and 0.7 for a metal's p."}, "notes": ["Our DFT code projects the states on free atoms' orbitals, made orthogonal by Löwdin's method, and our own script averages over energy, so counts and shares are approximate.", "A shell's centre is the mean energy of the middle 80% of its filled states, over all its element's atoms, and its marks are the means around their 10% and 90% points. Its count includes its share of the bonds, so a formally empty shell has one too.", "Energies are from the Fermi level, and states are counted down to −17 eV. A shell may have gaps between its marks, so its centre is a mean and needn't be a level. Weight in a distant band can pull a mark far out, and the centre too.", "Densities of states are of both spins, and are converged to about 5%, except beside narrow peaks and in dips. Those at the Fermi level are averaged over about 0.1 eV, so beside a steep edge they take in its tail.", "The rest of the states lies in shells that aren't named, such as most elements' outer s, or in no orbital, as between the atoms. Most metals' empty p shells aren't projected on, so their neighbours' counts and shares take in part of that weight.", "The d shell of Y is wide enough to take in part of the neighbours' states, so its weight in the filled states and at the Fermi level can be too high."], "caution": "The crystal's structure or ground state is in some doubt; see the notes after the results.", "structure": {"cell": {"a": 9.564, "c": 6.154}, "sites": [["Y", "3d", 0.0374, 0.4864, 0], ["Y", "3d", 0.2877, 0.1796, 0.493], ["Al", "1a", 0, 0, 0.0656], ["Al", "1b", "1/3", "2/3", 0.5714], ["Al", "1c", "2/3", "1/3", 0.6791], ["S", "1a", 0, 0, 0.7044], ["S", "1b", "1/3", "2/3", 0.209], ["S", "3d", 0.0962, 0.2432, 0.2205], ["S", "3d", 0.1909, 0.7665, 0.727], ["S", "3d", 0.4289, 0.2301, 0.8913], ["S", "3d", 0.5306, 0.0972, 0.4255]], "relaxed_in": "r²SCAN", "starting_structure": "a calculated one from the Alexandria database"}, "values": {"filled_shells": {"Y 4d": {"electrons_per_atom": 1.7, "centre_eV": null, "lower_mark_eV": null, "upper_mark_eV": -1.0}, "Al 3p": {"electrons_per_atom": 1.6, "centre_eV": null, "lower_mark_eV": null, "upper_mark_eV": -1.8}, "S 3p": {"electrons_per_atom": 4.7, "centre_eV": -2.11, "lower_mark_eV": -4.1, "upper_mark_eV": -0.6}}, "states_at_the_fermi_level_per_eV_per_atom": 0.29, "mean_states_per_eV_per_atom_in_ranges_from_the_fermi_level": {"−1.5 to 0 eV": 0.8, "−0.3 to 0 eV": 0.32, "0 to 0.3 eV": 0.14, "0 to 1.5 eV": 0.028}, "shares_at_the_fermi_level_percent": {"S 3p": 92, "Y 4d": 5, "the rest": 2}, "states_at_the_fermi_level_per_eV_per_atom_of_its_element": {"Y 4d": 0.053, "Al 3p": 0.01, "S 3p": 0.44}}, "ground_state": {"method": "r²SCAN", "program": "our DFT code", "energy_above_hull_meV_per_atom": 46, "magnetic_order": "ferromagnetic", "kind_of_order_is_decided_in_this_method": false}, "notes_on_the_results": {"notes": ["Part of Y 4d lies far down, among the s bands, which pull its lower mark down to −11.7 eV, and can pull its centre too, which comes out at −3.41 eV, so neither is given as a value.", "Part of Al 3p lies far down, among the s bands, which pull its lower mark down to −12.2 eV, and can pull its centre too, which comes out at −6.75 eV, so neither is given as a value.", "Within 1.5 eV of the Fermi level the density of states, per eV and atom and averaged over about 0.1 eV, is highest (1.11) at −0.90 eV. Within 1.5 eV of the Fermi level it is lowest (0.000) at the upper end of that range.", "The remaining notes are on the crystal's structure and ground state.", "The magnetic order is undecided, since the lowest states are too close to rank with confidence. DFT often gives a metal weak moments that the real one lacks, so this one's may not be real.", "The ground state's Fermi level lies about 0.2 eV below a gap of about 2.7 eV, with 1 hole between them for every 23 atoms. A functional without exact exchange, or a high symmetry, can spread out a carrier that the real crystal traps."]}, "run_times": {"this_property": ["Our DFT code, r²SCAN single point with density of states (23 atoms, 150 k-points, 704-point k-mesh for the density of states, spin-polarised): 6.8 min on 16 vCPUs (Intel Xeon)."]}}